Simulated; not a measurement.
{"fragment": "Cl", "formula": "Cl", "covered_by": "Cl*, 8 in the cell, or 7.1 a nm²", "face": "Mo(110)", "about": "Part of a network of reactions for the thermal atomic layer deposition of Mo on itself. The slab was cut from the crystal at rev-vdW-DF2's lattice (a = 3.149 Å), and is 6.7 Å thick, with its lowest 50% of atoms held. In rev-vdW-DF2's tests of this slab with Cl, CO and an adatom, a finer k-mesh than the energies' moved an energy of adsorption by up to 0.03 eV (1.5%), a wider cell (where the site was the same) by 0.02 eV (0.8%), and more held layers by 0.02 eV (0.9%), where the percentages are of those energies' mean size. ", "method": "Plane-wave PAW DFT in our DFT code. rev-vdW-DF2 made the structures and vibrations, from starts that learned potentials proposed, and r²SCAN+rVV10, optB88-vdW and RPBE are single points on those structures. optB88-vdW is close kin to rev-vdW-DF2, so their agreement shows little. RPBE has no dispersion, so it binds large fragments too weakly, to the slab and to each other. A star marks what is adsorbed. Energies are electronic, with no zero-point energy unless they say so. PET-MAD ran with D3 dispersion. The slab is Mo64, with its lowest 32 atoms held, in a cell of 1.12 nm² by 22.5 Å, with a dipole correction. Its k-mesh is 2×2 shifted for structures and 3×3 for energies, which are extrapolated from a Gaussian smearing of 0.2 eV. Each energy had a search for lower electronic states. rev-vdW-DF2's also tested for a magnet, and the other methods have spin only where it found one. In a bond or a structure the slab's atoms are marked (s) and the layer's (l), and z is from the slab's highest atom under the layer alone. Atoms count as bonded within 1.22 times the sum of their covalent radii plus 0.1 Å, and hollows of different stacking aren't told apart. Wavenumbers are with the slab held still, so by the reduced mass the stretch of a bond to one of its atoms is too low, by up to about half where that atom is much the lighter. The layer is held still too, so the stretch of a heavy atom's bond to one of its light atoms can be several times too low. The layer's copies are spectators, and whatever the equation names is added to them. Every structure has that same count, which stay whole on the slab but are arranged anew, and its energy is taken against the layer alone, as its own search arranged it, which needn't be the lowest way. What is added can squeeze the spectators into the rest of a small cell, which can cost more than on a wide face at this coverage. Only a metal atom that is added, bare or in a complex, may bond to spectators, and not if one of its ligands is their like. Any other bond to one counts as another species, and so as another step. Whether such a layer would form, or last at a process's temperature, isn't tested here.", "the_layer_alone_in_rev-vdW-DF2": {"copies_by_their_bonds": {"Cl to 3 Mo": 8}}, "known_errors": ["Against 9 binding energies of H, O and small molecules on Ru, Rh and Ir, derived from measurements, the mean absolute error was 0.33 eV (29% of the mean size) in rev-vdW-DF2, 0.49 (43%) in r²SCAN+rVV10, 0.33 (29%) in optB88-vdW and 0.29 (25%) in RPBE. In rev-vdW-DF2, all of them were too strong. RPBE's error is mostly that of NH₃ and two alkanes, which it binds too weakly or not at all. In rev-vdW-DF2, 7 differences between them of over 0.2 eV (0.61 on average) were 25% off, and 100% had the right sign. So rev-vdW-DF2 missed our pass mark (0.2 eV and 25%, with differences under 50% off and 85% right in sign). Trends between faces are barely tested. No measured case had a halogen, a precursor or a large ligand, or was on Mo or a compound.", "That check is of clean faces. Among spectators only two values were checked, water's binding among O on Ru and CO's barrier to burning among O on Rh (with 0.44 of a layer, against the measured 0.5), and the mean absolute error was 0.18 eV (20% of the mean size) in rev-vdW-DF2, 0.33 (37%) in r²SCAN+rVV10, 0.18 (21%) in optB88-vdW and 0.27 (30%) in RPBE. These are too few for a pass.", "A lower arrangement may exist. A fragment that is no step's reactant has seldom had such a start.", "Of 161 random states and tops on covered faces, a search twice as long from another seed found one lower by over 0.1 eV for 29 (18%), by 1.12 eV at most, and only a higher one for 25. It found one for 1 of the 2 that had none.", "In 14 random cases with no spin in the narrower cells, VASP's r²SCAN+rVV10 gave the saddles' heights over their two ends within 0.008 eV of this program's on average (1.0% of their mean size), and 0.04 eV at worst."], "search": "The learned potential PET-MAD relaxed 56 starts, and then 32 changes to the lowest. Another learned potential relaxed the lowest again. DFT relaxed 5 of the proposed structures.", "reaction": "Cl(g) → Cl*", "its_energy_eV": {"covered": {"rev-vdW-DF2": -3.55, "r²SCAN+rVV10": -3.82, "optB88-vdW": -3.44, "RPBE": -2.69, "range": "1.13 eV, 33% of their mean size (0.38 eV without RPBE)", "signs": "agree"}, "clean": {"rev-vdW-DF2": -4.42, "r²SCAN+rVV10": -4.57, "optB88-vdW": -4.37, "RPBE": -3.83}}, "rise_from_the_clean_face_eV": {"rev-vdW-DF2": 0.87, "r²SCAN+rVV10": 0.75, "optB88-vdW": 0.93, "RPBE": 1.14, "range": "0.39 eV, 42% of their mean size (0.18 eV without RPBE)", "signs": "agree"}, "in_rev-vdW-DF2": {"bonded": "Cl to 3 Mo", "bonded_on_the_clean_face": "Cl to 3 Mo", "bonds_to_the_slab_Å": {"Cl1–Mo(s)": [2.47, 2.57, 2.6]}, "bader_charge_e": -0.57, "work_function_eV": {"the_layer_alone": 4.63, "with_it": 4.59}, "wavenumbers_cm-1": "159 169 248", "to_the_nearest_spectators_Å": ["Cl1–Cl(l) 3.33", "Cl1–Cl(l) 3.38", "Cl1–Cl(l) 3.58"], "structure_Å": "Cl1 0.00 0.00 1.86; Mo(s) -1.61 -0.63 -0.08; Mo(s) 1.15 -0.69 -0.21; Mo(s) 0.14 1.94 0.18; Cl(l) 1.92 2.72 1.86; Cl(l) -3.00 -1.57 1.84; Cl(l) -1.63 3.19 1.86"}, "run_times": ["a search for a fragment's layers with the learned potential PET-MAD (80 atoms): 1,005 s on 16 vCPUs (AMD EPYC).", "anneals by molecular dynamics, and relaxations with a learned potential, and not DFT, 2 runs (72 to 73 atoms): 76 to 96 s each on one shared H100.", "relaxations with a learned potential, and not DFT, 3 runs (72 to 73 atoms): 2 to 3 s each on one shared H100.", "rev-vdW-DF2 relaxation of a slab in our DFT code, 14 runs (72 to 73 atoms): 44 to 150 s each on 16 vCPUs (AMD EPYC, Intel Xeon).", "rev-vdW-DF2 single point on a slab in our DFT code, with a search for lower electronic states, 5 runs (72 to 73 atoms): 34 to 531 s each on 16 vCPUs (AMD EPYC, Intel Xeon).", "a search for a fragment's poses with the learned potential PET-MAD (65 atoms): 40 s on 16 vCPUs (AMD EPYC).", "a search for a fragment's poses among spectators with the learned potential PET-MAD (73 atoms): 158 s on 16 vCPUs (AMD EPYC).", "r²SCAN+rVV10 single point on a slab in our DFT code, with a search for lower electronic states, 2 runs (72 to 73 atoms): 122 to 653 s each on 16 vCPUs (AMD EPYC, Intel Xeon).", "optB88-vdW single point on a slab in our DFT code, with a search for lower electronic states, 2 runs (72 to 73 atoms): 35 to 53 s each on 16 vCPUs (AMD EPYC).", "RPBE single point on a slab in our DFT code, with a search for lower electronic states, 2 runs (72 to 73 atoms): 31 to 76 s each on 16 vCPUs (AMD EPYC, Intel Xeon).", "rev-vdW-DF2 force constants of an adsorbate by finite differences in our DFT code (73 atoms): 124 s on 16 vCPUs (Intel Xeon)."]}